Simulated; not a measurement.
{"formula": "Ni5Pt2Zn2", "space_group": "P-1", "property": "Bader charges", "method": {"name": "r²SCAN, with Bader's analysis of the density", "program": "our DFT code", "known_error": "In our tests on over 100 crystals, our DFT code's and VASP's mean charges of an element differed by 0.01 e in the median, and by about 0.3 e at most, in perchlorates, where our DFT code's match a calculation with all the electrons."}, "notes": ["A Bader charge is not an oxidation state: in a salt it's usually smaller, and in an alloy it also counts how the atoms share the space.", "Our own script averages the atoms' charges, and gives any maximum of the density on a bond between two like atoms of a non-metal or metalloid to those atoms.", "Electrons between the atoms, as in an electride, count as an atom's unless the density has a maximum there.", "The values leave out spin–orbit coupling.", "The remaining notes are on the crystal's structure and ground state.", "r²SCAN can give a metal moments that are too large, or that the real one lacks, and can choose the wrong order."], "structure": {"cell": {"a": 4.435, "b": 4.483, "c": 5.843, "alpha": 74.83, "beta": 83.24, "gamma": 80.17}, "sites": [["Ni", "1a", 0, 0, 0], ["Ni", "2i", 0.223, 0.1109, 0.5571], ["Ni", "2i", 0.3292, 0.6802, 0.3397], ["Pt", "2i", 0.1194, 0.5473, 0.7692], ["Zn", "2i", 0.4434, 0.2127, 0.1221]], "relaxed_in": "r²SCAN", "starting_structure": "a calculated one from the Alexandria database"}, "values": {"mean_charges_e": {"Ni": 0.11, "Pt": -0.72, "Zn": 0.43}, "mean_basin_volumes_Å3": {"Ni": 10.9, "Pt": 17.2, "Zn": 10.7}}, "ground_state": {"method": "r²SCAN", "program": "our DFT code", "energy_above_hull_meV_per_atom": 98, "magnetic_order": "ferromagnetic"}, "run_times": {"this_property": ["Our DFT code, r²SCAN single point with Bader charges (9 atoms, 924 k-points, spin-polarised): 2.4 min on 16 vCPUs (AMD EPYC)."]}}